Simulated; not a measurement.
{"formula": "LiBaBiCl6", "space_group": "P312", "property": "relaxed structure and formation energy", "method": {"name": "r²SCAN+rVV10", "program": "dft"}, "notes": ["A learned potential took the relaxation's first steps, and DFT finished it. No distortion of lower symmetry was looked for, except any that an order of spins or orbitals brings, so the crystal may be unstable against one.", "The values with spin–orbit coupling rest on a further run, with no atom moved. All the others leave it out. In our tests on four compounds of Pb, formation energies lay 0.12 eV per atom below measured enthalpies on average without the coupling, and 0.03 below with it.", "The hull is built from a list of measured and predicted phases of these elements, in the same method. Most of those were relaxed by a learned potential and then loosely by DFT, which in a few left the potential's cell as it was.", "Without spin–orbit coupling, which lowers free atoms of Tl, Pb, Bi and Po, the cohesive energy is too high.", "The formation energy is relative to bcc Li, bcc Ba, rhombohedral Bi and Cl₂ molecules.", "Our list of phases has no other structure of this formula, so none was compared.", "Without spin–orbit coupling, the gap in r²SCAN+rVV10 of a compound of Pb, Bi or Po can be far wider than the real one, as it is in PbTe and Bi₂Te₃.", "With spin–orbit coupling a gap in r²SCAN+rVV10 is usually too narrow, so it needn't be nearer the real one than the gap without."], "structure": {"cell": {"a": 6.805, "c": 6.595}, "sites": [["Li", "1a", 0, 0, 0], ["Ba", "1d", "1/3", "2/3", 0.5], ["Bi", "1e", "2/3", "1/3", 0], ["Cl", "6l", 0.3176, 0.0255, 0.7703]], "relaxed_in": "r²SCAN+rVV10", "before_relaxation": {"source": "a calculated one from the Alexandria database", "space_group": "P312", "cell": {"a": 6.918, "c": 6.746}, "sites": [["Li", "1a", 0, 0, 0], ["Ba", "1d", "1/3", "2/3", 0.5], ["Bi", "1e", "2/3", "1/3", 0], ["Cl", "6l", 0.3214, 0.0245, 0.7743]]}}, "values": {"formation_energy_eV_per_atom": -1.988, "energy_above_hull_meV_per_atom": 52, "cohesive_energy_eV_per_atom": 3.57, "band_gap_eV": 4.35, "gap_is_direct": true, "least_direct_gap_eV": 4.35, "density_g_per_cm3": 3.55, "volume_Å3_per_atom": 29.39, "magnetic_order": "none", "formation_energy_with_spin_orbit_eV_per_atom": -1.938, "band_gap_with_spin_orbit_eV": 3.17, "least_direct_gap_with_spin_orbit_eV": 3.17, "dimensions_of_bonding": 3, "is_polar": false, "nearest_neighbours_Å": {"Li–Cl": 2.57, "Bi–Cl": 2.71, "Ba–Cl": 3.07}, "neighbours": {"Li": "6 Cl at 2.57 Å [LiCl₆ octahedron, angles 87 to 96°]", "Ba": "6 Cl at 3.07 Å [BaCl₆ octahedron]", "Bi": "6 Cl at 2.71 Å [BiCl₆ octahedron, angles 81 to 96°]", "Cl": "1 Li at 2.57 Å, 1 Bi at 2.71 Å and 1 Ba at 3.07 Å"}, "shortest_distances_of_other_pairs_Å": {"Li–Bi": 3.93}, "lowest_mixture_of_other_formulas": [{"formula": "Ba2BiCl7", "space_group": "P2_1/c", "share_of_atoms": 0.556, "formation_energy_eV_per_atom": -2.33, "structure_is_by_analogy": true}, {"formula": "BiCl3", "space_group": "Cmc2_1", "share_of_atoms": 0.222, "formation_energy_eV_per_atom": -1.23, "structure_is_from": "our own calculations"}, {"formula": "LiCl", "space_group": "Fm-3m", "share_of_atoms": 0.222, "formation_energy_eV_per_atom": -2.126, "structure_is_from": "the Materials Project"}], "energy_above_that_mixture_meV_per_atom": 52}, "notes_on_the_results": {"notes": ["Through its 6 Cl, Li shares edges with 3 Bi, and corners with 6 Ba. Through its 6 Cl, Ba shares corners with 6 Li and 6 Bi. Through its 6 Cl, Bi shares edges with 3 Li, and corners with 6 Ba.", "No moments survive from a start with parallel spins.", "The band gap is direct, at a point near k = (0.67, −0.33, 0.24). Here k is in the reciprocal axes of the conventional cell."], "on_the_method": {"known_error": "On compounds with a large volume per atom in our tests, it missed measured formation enthalpies by 0.06 eV per atom and volumes by 1.7% on average. Its competing phases and elements may have used any of our builds. Put on one zero, their energies agreed within 0.13 meV per atom in nine of ten, but about one magnetic run in fifty ended in another state."}}, "run_times": {"relaxation_and_ground_state": ["The learned potential PET-MAD, first guess at the structure, which DFT may not use (9 atoms): 14 s on 4 vCPUs (AMD EPYC).", "r²SCAN+rVV10 single point, 3 runs (9 atoms): from 8 s (3×3×3 k-mesh) to 18 s (150 k-points) on 4 vCPUs (Intel Xeon), summing to 42 s.", "r²SCAN+rVV10 relaxation (9 atoms, 4×4×4 k-mesh, 5 steps): 29 s on 4 vCPUs (Intel Xeon).", "r²SCAN+rVV10 single point with band energies, 2 runs (9 atoms, 4×4×4 k-mesh): 13 s (bands at 17 k-points) and 20 s (bands at 49 k-points) on 4 vCPUs (Intel Xeon).", "r²SCAN+rVV10+SOC single point with band energies, 2 runs (9 atoms, 3×3×3 k-mesh): 5 s (bands at 10 k-points) and 6 s (with a search for the band edges over many further k-points) on 16 vCPUs (AMD EPYC).", "Together these used 11 vCPU-minutes."]}}